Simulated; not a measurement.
{"formula": "Ba2Ag2Au4Al", "space_group": "I4/mmm", "property": "relaxed structure and formation energy", "method": {"name": "r²SCAN", "program": "our DFT code", "known_error": "On alloys and other crystals with few anions or none in our tests, it missed measured formation enthalpies by 0.05 eV per atom and volumes by 1.5% on average. Its competing phases and elements may have used any of our builds. Put on one zero, their energies agreed within 0.13 meV per atom in nine of ten, but about one magnetic run in fifty ended in another state."}, "notes": ["A learned potential took the relaxation's first steps, and DFT finished it. No distortion of lower symmetry was looked for, except any that an order of spins or orbitals brings, so the crystal may be unstable against one.", "The values with spin–orbit coupling rest on a further run, with no atom moved. All the others leave it out. In our tests on six compounds, our DFT code and VASP differed by 0.01 eV per atom on average in the coupling's effect on the formation energy.", "The hull is built from a list of measured and predicted phases of these elements, in the same method. Most of those were relaxed by a learned potential and then loosely by DFT, which in a few left the potential's cell as it was.", "In our tests the cohesive energies of 22 transition metals missed by 0.4 eV per atom on average, and a compound carries its elements' errors in proportion.", "The states at the Fermi level are averaged over about 0.1 eV.", "The formation energy is relative to bcc Ba, fcc Ag, fcc Au and fcc Al.", "Our list of phases has no other structure of this formula, so none was compared."], "structure": {"cell": {"a": 7.02, "c": 8.886}, "sites": [["Ba", "4d", 0, 0.5, 0.25], ["Ag", "4e", 0, 0, 0.3134], ["Au", "8h", 0.262, 0.262, 0], ["Al", "2a", 0, 0, 0]], "relaxed_in": "r²SCAN", "before_relaxation": {"source": "a calculated one from the Alexandria database", "space_group": "I4/mmm", "cell": {"a": 7.029, "c": 9.111}, "sites": [["Ba", "4d", 0, 0.5, 0.25], ["Ag", "4e", 0, 0, 0.305], ["Au", "8h", 0.2642, 0.2642, 0], ["Al", "2a", 0, 0, 0]]}}, "values": {"formation_energy_eV_per_atom": -0.496, "energy_above_hull_meV_per_atom": 112, "cohesive_energy_eV_per_atom": 3.51, "band_gap_eV": 0.0, "states_at_fermi_level_per_eV_per_atom": 0.33, "unenhanced_sommerfeld_coefficient_mJ_per_K2_per_mol_of_atoms": 0.78, "density_g_per_cm3": 9.9, "volume_Å3_per_atom": 24.33, "magnetic_order": "none", "formation_energy_with_spin_orbit_eV_per_atom": -0.479, "band_gap_with_spin_orbit_eV": 0.0, "states_at_fermi_level_with_spin_orbit_per_eV_per_atom": 0.38, "dimensions_of_bonding": 3, "is_polar": false, "nearest_neighbours_Å": {"Au–Al": 2.6, "Ag–Al": 2.79, "Ba–Au": 3.33}, "neighbours": {"Ba": "8 Au at 3.33 Å and 4 Ag at 3.55 Å [distorted cuboctahedron]", "Ag": "1 Al at 2.79 Å, 4 Au at 2.89 Å, 1 Ag at 3.32 Å and 4 Ba at 3.55 Å", "Au": "1 Al at 2.60 Å, 2 Ag at 2.89 Å, 4 Ba at 3.33 Å and 2 Au at 3.34 Å", "Al": "4 Au at 2.60 Å and 2 Ag at 2.79 Å"}, "lowest_mixture_of_other_formulas": [{"formula": "Ba2AgAu3", "space_group": "Fmmm", "share_of_atoms": 0.333, "formation_energy_eV_per_atom": -0.703, "structure_is_from": "Alexandria"}, {"formula": "BaAu3Al2", "space_group": "Pnma", "share_of_atoms": 0.333, "formation_energy_eV_per_atom": -0.714, "structure_is_by_analogy": true}, {"formula": "BaAu2", "space_group": "P6/mmm", "share_of_atoms": 0.167, "formation_energy_eV_per_atom": -0.816, "structure_is_from": "the Materials Project"}, {"formula": "Ag", "share_of_atoms": 0.167}], "energy_above_that_mixture_meV_per_atom": 112}, "notes_on_the_results": {"notes": ["No lower state came from starting with parallel spins."]}, "run_times": {"relaxation_and_ground_state": ["The learned potential PET-MAD, first guess at the structure, which DFT may not use (9 atoms): 13 s on 4 vCPUs (AMD EPYC).", "Our DFT code, r²SCAN single point, 5 runs (9 atoms): from 8 s (144 k-points, light settings) to 26 s (144 k-points, spin-polarised, light settings) on 4 vCPUs (Intel Xeon), summing to 86 s.", "Our DFT code, r²SCAN relaxation (9 atoms, 192 k-points, 6 steps): 39 s on 4 vCPUs (Intel Xeon).", "Our DFT code, r²SCAN relaxation (9 atoms, 432 k-points, 8 steps): 12 s on 16 vCPUs (AMD EPYC).", "Our DFT code, r²SCAN single point with band energies (9 atoms, 192 k-points, bands at 106 k-points): 17 s on 16 vCPUs (Intel Xeon).", "Our DFT code, r²SCAN single point with density of states (9 atoms, 5×5×5 k-mesh, 10×10×10 k-mesh for the density of states): 50 s on 4 vCPUs (Intel Xeon).", "Our DFT code, r²SCAN+SOC single point with density of states (9 atoms, 5×5×5 k-mesh, 10×10×10 k-mesh for the density of states): 22 s on 16 vCPUs (AMD EPYC).", "Together these used 26 vCPU-minutes."]}}